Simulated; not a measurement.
{"formula": "Ba6PdAg5", "space_group": "Cmmm", "property": "electric field gradients and quadrupole couplings", "method": {"name": "r²SCAN", "program": "our DFT code", "known_error": "In our tests on 74 crystals, 83 quadrupole couplings of various elements lay typically 10% from the measured ones, and within 25% four times in five, though small ones can be far off."}, "notes": ["The gradients are for atoms at rest. Vzz is the tensor's principal value of largest size. A coupling is the size of eQVzz/h, for the isotope's tabulated quadrupole moment Q (Stone, IAEA, INDC(NDS)-0833, 2021). A site's number counts its element's sites in the structure's order.", "The gradient at Pd is what is left of large parts that cancel. In our repeats of gradients over 0.3 × 10²¹ V/m² that passed our other checks, our DFT code's and VASP's sizes differed by over a quarter at 3 of 36 sites of Pd and 12 of 55 of Pt."], "caution": "Some of these results are doubtful; see the notes after them.", "structure": {"cell": {"a": 5.711, "b": 17.086, "c": 8.098}, "sites": [["Ba", "4k", 0, 0, 0.2399], ["Ba", "8n", 0, 0.3381, 0.2465], ["Pd", "2b", 0.5, 0, 0], ["Ag", "2c", 0.5, 0, 0.5], ["Ag", "4i", 0, 0.1722, 0], ["Ag", "4j", 0, 0.1668, 0.5]], "relaxed_in": "r²SCAN", "starting_structure": "a calculated one from the Alexandria database"}, "values": {"sites": {"Ba1": {"Vzz_1e21_V_per_m2": 1.44, "asymmetry": 0.54, "Vzz_axis": "along b", "isotope": "137Ba", "quadrupole_coupling_size_MHz": 8.24, "highest_NQR_line_MHz": 4.31}, "Ba2": {"Vzz_1e21_V_per_m2": -0.87, "asymmetry": 0.17, "Vzz_axis": "along its bonds to Ag and Pd", "isotope": "137Ba", "quadrupole_coupling_size_MHz": 4.97, "highest_NQR_line_MHz": 2.5}, "Pd": {"Vzz_1e21_V_per_m2": -0.33, "asymmetry": 0.37, "isotope": "105Pd", "quadrupole_coupling_size_MHz": 5.32, "highest_NQR_line_MHz": 1.56}, "Ag1": {"Vzz_1e21_V_per_m2": -2.58, "asymmetry": 0.51}, "Ag2": {"Vzz_1e21_V_per_m2": -0.97, "asymmetry": 0.33}, "Ag3": {"Vzz_1e21_V_per_m2": -0.63, "asymmetry": 0.98}}}, "ground_state": {"method": "r²SCAN", "program": "our DFT code", "energy_above_hull_meV_per_atom": 42, "magnetic_order": "none"}, "notes_on_the_results": {"notes": ["At Ba2, a coarser mesh of k-points changes the gradient by 12%.", "At Pd, Ag1, Ag2 and Ag3, a coarser mesh of k-points may change the gradient by up to a quarter, or by 0.04 × 10²¹ V/m² where it is small.", "Where the asymmetry is near 1, Vzz's sign and axis say little."]}, "run_times": {"this_property": ["Our DFT code, r²SCAN single point with electric field gradients, 2 runs (12 atoms): 14 s (216 k-points) and 17 s (480 k-points) on 16 vCPUs (AMD EPYC)."]}}